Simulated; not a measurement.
{"formula": "Mg2Ag5Al5", "space_group": "Pmmm", "property": "relaxed structure and formation energy", "method": {"name": "r²SCAN", "program": "dft", "known_error": "On alloys and other crystals with few anions or none in our tests, it missed measured formation enthalpies by 0.05 eV per atom and volumes by 1.5% on average. Its competing phases and elements may have used any of our builds. Put on one zero, their energies agreed within 0.13 meV per atom in nine of ten, but about one magnetic run in fifty ended in another state."}, "notes": ["A learned potential took the relaxation's first steps, and DFT finished it. No distortion of lower symmetry was looked for, except any that an order of spins or orbitals brings, so the crystal may be unstable against one.", "The hull is built from a list of measured and predicted phases of these elements, in the same method. Most of those were relaxed by a learned potential and then loosely by DFT, which in a few left the potential's cell as it was.", "In our tests the cohesive energies of 22 transition metals missed by 0.4 eV per atom on average, and a compound carries its elements' errors in proportion.", "The states at the Fermi level are averaged over about 0.1 eV.", "A label such as Mg1 counts that element's sites, in the structure's order.", "The formation energy is relative to hcp Mg, fcc Ag and fcc Al."], "caution": "Some of these results are doubtful; see the notes after them.", "values": {"formation_energy_eV_per_atom": -0.01, "energy_above_hull_meV_per_atom": 103, "cohesive_energy_eV_per_atom": 2.99, "band_gap_eV": 0.0, "states_at_fermi_level_per_eV_per_atom": 0.29, "unenhanced_sommerfeld_coefficient_mJ_per_K2_per_mol_of_atoms": 0.68, "density_g_per_cm3": 5.47, "volume_Å3_per_atom": 18.3, "magnetic_order": "none", "dimensions_of_bonding": 3, "is_polar": false, "nearest_neighbours_Å": {"Al–Al": 2.63, "Ag–Al": 2.64, "Mg–Ag": 2.93}, "neighbours": {"Mg1": "6 Ag (2 at 2.93 and 4 at 3.07 Å) and 12 Al (4 at 3.47 and 8 at 3.52 Å)", "Mg2": "10 Ag (2 at 3.11, 4 at 3.16 and 4 at 3.47 Å) and 8 Al at 3.44 Å", "Ag1": "4 Al at 2.64 Å, 4 Ag at 2.80 Å and 4 Mg at 3.47 Å", "Ag2": "4 Al at 2.66 Å, 5 Ag (2 at 2.80, 2 at 3.01 and 1 at 3.41 Å) and 3 Mg (1 at 2.93 and 2 at 3.16 Å)", "Ag3": "6 Al (2 at 2.70 and 4 at 2.72 Å), 3 Ag (2 at 3.01 and 1 at 3.06 Å) and 3 Mg (2 at 3.07 and 1 at 3.11 Å)", "Al1": "4 Ag at 2.70 Å, 4 Al at 2.71 Å and 4 Mg at 3.47 Å [distorted icosahedron]", "Al2": "3 Al (1 at 2.63, 1 at 2.69 and 1 at 2.71 Å), 5 Ag (1 at 2.64, 2 at 2.66 and 2 at 2.72 Å) and 4 Mg (2 at 3.44 and 2 at 3.52 Å)"}, "lowest_mixture_of_other_formulas": [{"formula": "MgAg2Al", "space_group": "Fm-3m", "share_of_atoms": 0.667, "formation_energy_eV_per_atom": -0.158, "structure_is_from": "the Materials Project"}, {"formula": "AgAl", "space_group": "Pmmn", "share_of_atoms": 0.167, "formation_energy_eV_per_atom": -0.043, "structure_is_from": "Alexandria"}, {"formula": "Al", "share_of_atoms": 0.167}], "energy_above_that_mixture_meV_per_atom": 103}, "structure": {"cell": {"a": 4.451, "b": 5.319, "c": 9.273}, "sites": [["Mg", "1a", 0, 0, 0], ["Mg", "1g", 0, 0.5, 0.5], ["Ag", "1d", 0.5, 0, 0.5], ["Ag", "2q", 0, 0, 0.3163], ["Ag", "2r", 0, 0.5, 0.1648], ["Al", "1f", 0.5, 0.5, 0], ["Al", "4v", 0.5, 0.2529, 0.2551]], "relaxed_in": "r²SCAN", "before_relaxation": {"source": "a guess, made by putting other elements into another crystal's structure, and relaxing or resizing it with learned potentials", "space_group": "Pmmm", "cell": {"a": 4.474, "b": 5.318, "c": 9.158}, "sites": [["Mg", "1a", 0, 0, 0], ["Mg", "1g", 0, 0.5, 0.5], ["Ag", "1d", 0.5, 0, 0.5], ["Ag", "2q", 0, 0, 0.3175], ["Ag", "2r", 0, 0.5, 0.1651], ["Al", "1f", 0.5, 0.5, 0], ["Al", "4v", 0.5, 0.2535, 0.256]]}}, "notes_on_the_results": {"notes": ["Learned potentials relaxed some other structures of this formula and put them higher, and DFT didn't calculate them, so one may still be lower. The nearest is in space group Amm2, and is estimated to lie about 35 meV per atom higher.", "The relaxed crystal is itself among the listed phases, one built by analogy with a form of Sr₂Ag₅Al₅.", "No lower state came from starting with parallel spins."]}, "run_times": {"relaxation_and_ground_state": ["The learned potential PET-MAD, first guess at the structure, which DFT may not use (12 atoms): 10 s on 4 vCPUs (Intel Xeon).", "r²SCAN single point, 5 runs (12 atoms): from 13 s (144 k-points, light settings) to 31 s (392 k-points) on 4 vCPUs (Intel Xeon), summing to 1.9 min.", "r²SCAN relaxation, 2 runs (12 atoms): 11 s (180 k-points, 5 steps) and 15 s (392 k-points, 4 steps) on 16 vCPUs (Intel Xeon).", "r²SCAN single point with band energies (12 atoms, 210 k-points, bands at 195 k-points): 17 s on 16 vCPUs (Intel Xeon).", "Together these used 20 vCPU-minutes."]}}